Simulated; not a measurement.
{"formula": "BN", "space_group": "Fmm2", "property": "one free layer's structure and bands, and the energy to peel it off the crystal", "method": {"name": "r²SCAN+rVV10, with HSE06 for the gap that is marked so", "program": "dft", "known_error": "In our tests its exfoliation energies lay within the wide scatter of measurements for three crystals and 35% under the one measurement for a fourth, the gaps of 11 monolayers were on average a fifth narrower than tunnelling spectra give on a substrate (which itself narrows them), and the ionisation energies of three dichalcogenides were within 0.15 eV of the usual values on a substrate, so that with the narrow gaps their affinities came out 0.4 to 0.6 eV too large, while wide-gap BN's ionisation energy was 1.5 eV too small. Those tests were all without HSE06."}, "notes": ["The layer's values leave out spin–orbit coupling.", "The shortest contact between the crystal's layers is B–N.", "The layer was relaxed with about 14 Å of vacuum between its images, keeping its symmetry, and wasn't tested for distortions or unstable vibrations. Its cell is converged to about 0.3% by its stress, with any steps made between relaxations in fixed cells.", "The space group and the ground state are the bulk crystal's, as are the sizes of the errors in the later notes, though their warnings about the method hold for the layer too.", "The remaining notes are on the crystal's structure and ground state.", "The gap in r²SCAN+rVV10 is typically 20 to 30% too narrow, by our tests."], "caution": "Some of these results are doubtful; see the notes after them.", "structure": {"free_layer": {"layer_group_in_its_standard_setting": "p-6m2", "cell": {"a": 2.5, "b": 2.5, "gamma": 120.0}, "columns": ["element", "x", "y", "height_Å"], "atoms": [["B", 0.0, 0.0, 0.0], ["N", 0.3333, 0.6667, 0.0]], "relaxed_in": "r²SCAN+rVV10"}, "bulk_crystal": {"cell": {"a": 2.502, "b": 6.586, "c": 4.327}, "sites": [["B", "4a", 0, 0, 0], ["N", "4a", 0, 0, 0.3335]], "relaxed_in": "r²SCAN+rVV10", "starting_structure": "a calculated one from the Materials Project"}}, "values": {"exfoliation_energy_meV_per_Å2": 21.1, "exfoliation_energy_meV_per_atom": 57, "exfoliation_energy_from_a_better_stacking_meV_per_Å2": 22.0, "layer_band_gap_eV": 5.2, "layer_gap_is_direct": false, "layer_least_direct_gap_eV": 5.36, "layer_valence_top_at": "K", "layer_conduction_bottom_at": "Γ", "layer_band_gap_hse06_eV": 5.65, "layer_ionisation_energy_eV": 6.04, "layer_electron_affinity_eV": 0.85, "layer_magnetic_order": "none", "layer_thickness_between_outermost_nuclei_Å": 0.0, "layer_strain_when_freed_percent": {"least": -0.1, "greatest": 0.1}, "layer_spacing_in_the_crystal_Å": 3.29, "shortest_contact_between_layers_Å": 3.37}, "ground_state": {"method": "r²SCAN+rVV10", "program": "dft", "energy_above_hull_meV_per_atom": 0, "magnetic_order": "none"}, "notes_on_the_results": {"notes": ["By an estimate from runs of rigid layers, the crystal would gain 0.9 meV/Å² by sliding its layers to another stacking.", "Where the edges lie is less sure than the gap, since other valleys may come close.", "In HSE06, by the DFT code, at the same positions and without spin–orbit coupling, the layer's gap is 5.65 eV, indirect by 0.46 eV. The crystal's gap in HSE06 is 4.68 eV.", "The lowest empty level lies so near the vacuum's that it may be a diffuse state, which spreads out from the layer's faces. Its depth, and so the gap and the affinity, can depend much on the functional."]}, "run_times": {"this_property": ["r²SCAN+rVV10 single point, 15 runs (2 atoms): from 2 s (9×9×9 k-mesh) to 7 s (81 k-points, cell with vacuum) on 4 vCPUs, summing to 57 s.", "r²SCAN+rVV10 relaxation in a fixed cell, 2 runs (2 atoms, 81 k-points, cell with vacuum, 1 step): 6 to 9 s each on 4 vCPUs.", "r²SCAN+rVV10 single point with band energies, 2 runs (2 atoms, 81 k-points, cell with vacuum): 5 s (bands at 6 k-points) and 6 s (bands at 79 k-points) on 4 vCPUs (Intel Xeon).", "HSE06 single point with band energies, 2 runs (2 atoms, bands at 2 k-points): 8 s (128 k-points, cell with vacuum) and 8 s (360 k-points) on 16 vCPUs (AMD EPYC).", "Together these used 9.8 vCPU-minutes."]}}